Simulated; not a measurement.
{"series": "W(cyclo[CCHCHCHCHCH])(C6H6)* → W(C6H6)* + cyclo[CCHCHCHCHCH]* (C6H6 is benzene, C6H6), on the clean faces of conductors", "what_changes": "the face", "about": "These values are gathered from the members' own records, and the series may have further members that aren't given here. A pair of members is compared in the methods that have both. The methods disagree on it if two put it in opposite orders, each by more than any stated margin, and it's otherwise too close to tell if one is within that margin. Signs are counted likewise. A percentage is null where the mean size is within the margin. Agreement between methods doesn't show that they're right.", "quantities": [{"quantity": "the reaction's energy, in eV", "methods_and_checks": ["Plane-wave PAW DFT. rev-vdW-DF2 made the structures and vibrations, from starts that learned potentials proposed, and r²SCAN+rVV10, optB88-vdW and RPBE are single points on those structures. optB88-vdW is close kin to rev-vdW-DF2, so their agreement shows little, and RPBE has no dispersion, so it binds large fragments too weakly. A star marks what is adsorbed. Each fragment is alone in its cell on a clean face, where a film that grows is crowded and rough. Energies are electronic, with no zero-point energy unless they say so. Against 9 binding energies of H, O and small molecules on Ru, Rh and Ir, derived from measurements, the mean absolute error was 0.33 eV (29% of the mean size) in rev-vdW-DF2, 0.49 (43%) in r²SCAN+rVV10, 0.33 (29%) in optB88-vdW and 0.29 (25%) in RPBE. In rev-vdW-DF2, all of them were too strong. RPBE's error is mostly that of NH₃ and two alkanes, which it binds too weakly or not at all. In rev-vdW-DF2, 7 differences between them of over 0.2 eV (0.61 on average) were 25% off, and 100% had the right sign. So rev-vdW-DF2 missed our pass mark (0.2 eV and 25%, with differences under 50% off and 85% right in sign). Trends between faces are barely tested. No measured case had a halogen, a precursor or a large ligand, or was on Mo or a compound. In all 26 whole reactions that were checked against tabulated enthalpies (of metal halides, carbonyls and RuO₄), all four methods put the way from the gaseous precursor to the film too far uphill, by a mean 1.6 to 1.9 eV a molecule (47% to 57% of the mean size). Their spread doesn't show this error, and how it's shared among the steps is unknown."], "members": [{"member": "W(110)", "note": "W(cyclo[CCHCHCHCHCH])(C6H6)* has a ring that lies on the slab, and holds its W by only one carbon, so it's well on the way to splitting. W(C6H6)* has a ring that lies on the slab, and holds its W by only one carbon, so it's well on the way to splitting.", "rev-vdW-DF2": 0.29, "r²SCAN+rVV10": 0.24, "optB88-vdW": 0.33, "RPBE": 0.33}, {"member": "tetragonal WSi₂(112)", "rev-vdW-DF2": -1.75, "r²SCAN+rVV10": -1.85, "optB88-vdW": -1.64, "RPBE": -2.04}], "agreement": {"margin": 0.05, "all methods but RPBE": {"on_each_member's_sign": {"agree": 2, "disagree": 0}, "on_each_pair's_order": {"agree": 1, "disagree": 0}}, "all methods": {"on_each_member's_sign": {"agree": 2, "disagree": 0}, "on_each_pair's_order": {"agree": 1, "disagree": 0}}, "r²SCAN+rVV10 against rev-vdW-DF2": {"on_each_member's_sign": {"agree": 2, "disagree": 0}, "on_each_pair's_order": {"agree": 1, "disagree": 0}, "mean_difference": -0.075, "mean_absolute_difference_as_percent_of_the_mean_size": 7.4, "mean_absolute_difference_in_changes_between_members_as_percent_of_their_mean_size": 2.5}, "optB88-vdW against rev-vdW-DF2": {"on_each_member's_sign": {"agree": 2, "disagree": 0}, "on_each_pair's_order": {"agree": 1, "disagree": 0}, "mean_difference": 0.075, "mean_absolute_difference_as_percent_of_the_mean_size": 7.4, "mean_absolute_difference_in_changes_between_members_as_percent_of_their_mean_size": 3.4}, "RPBE against rev-vdW-DF2": {"on_each_member's_sign": {"agree": 2, "disagree": 0}, "on_each_pair's_order": {"agree": 1, "disagree": 0}, "mean_difference": -0.125, "mean_absolute_difference_as_percent_of_the_mean_size": 16.2, "mean_absolute_difference_in_changes_between_members_as_percent_of_their_mean_size": 16.2}}}, {"quantity": "the barrier, as the rise from the reactants to the highest of them, the top and the products, in eV", "methods_and_checks": ["Plane-wave PAW DFT. rev-vdW-DF2 made the structures and vibrations, from starts that learned potentials proposed, and r²SCAN+rVV10, optB88-vdW and RPBE are single points on those structures. optB88-vdW is close kin to rev-vdW-DF2, so their agreement shows little, and RPBE has no dispersion, so it binds large fragments too weakly. A star marks what is adsorbed. Each fragment is alone in its cell on a clean face, where a film that grows is crowded and rough. Energies are electronic, with no zero-point energy unless they say so. Against 15 barriers of small molecules on Ru, Rh, Ir and NiAl, derived from measurements (three are those of functionals that match molecular beams, one of them RPBE), the mean absolute error was 0.41 eV (46% of the mean size) in rev-vdW-DF2, 0.50 (55%) in r²SCAN+rVV10, 0.35 (39%) in optB88-vdW and 0.16 (18%) in RPBE. On average rev-vdW-DF2 put the 7 from the gas 0.56 eV (77%) too low, the 5 splittings on the surface 0.29 eV (31%) too low and the 3 recombinations 0.28 eV (22%) too high. In rev-vdW-DF2, 29 differences between them of over 0.2 eV (0.87 on average) were 58% off, and 86% had the right sign. So rev-vdW-DF2 missed our pass mark (0.2 eV and 25%, with differences under 50% off and 85% right in sign). RPBE met it. Trends between faces are barely tested. No measured case had a halogen, a precursor or a large ligand, or was on Mo or a silicide. In all 26 whole reactions that were checked against tabulated enthalpies (of metal halides, carbonyls and RuO₄), all four methods put the way from the gaseous precursor to the film too far uphill, by a mean 1.6 to 1.9 eV a molecule (47% to 57% of the mean size). Their spread doesn't show this error, and how it's shared among the steps is unknown."], "members": [{"member": "W(110)", "note": "W(cyclo[CCHCHCHCHCH])(C6H6)* has a ring that lies on the slab, and holds its W by only one carbon, so it's well on the way to splitting. W(C6H6)* has a ring that lies on the slab, and holds its W by only one carbon, so it's well on the way to splitting.", "rev-vdW-DF2": 0.99, "r²SCAN+rVV10": 1.16, "optB88-vdW": 0.84, "RPBE": 0.49}, {"member": "tetragonal WSi₂(112)", "rev-vdW-DF2": 0.21, "r²SCAN+rVV10": 0.18, "optB88-vdW": 0.14, "RPBE": 0.05}], "agreement": {"margin": 0.05, "all methods but RPBE": {"on_each_member's_sign": {"agree": 2, "disagree": 0}, "on_each_pair's_order": {"agree": 1, "disagree": 0}}, "all methods": {"on_each_member's_sign": {"agree": 1, "disagree": 0, "too_close_to_tell": 1}, "on_each_pair's_order": {"agree": 1, "disagree": 0}}, "r²SCAN+rVV10 against rev-vdW-DF2": {"on_each_member's_sign": {"agree": 2, "disagree": 0}, "on_each_pair's_order": {"agree": 1, "disagree": 0}, "mean_difference": 0.07, "mean_absolute_difference_as_percent_of_the_mean_size": 16.7, "mean_absolute_difference_in_changes_between_members_as_percent_of_their_mean_size": 25.6}, "optB88-vdW against rev-vdW-DF2": {"on_each_member's_sign": {"agree": 2, "disagree": 0}, "on_each_pair's_order": {"agree": 1, "disagree": 0}, "mean_difference": -0.11, "mean_absolute_difference_as_percent_of_the_mean_size": 18.3, "mean_absolute_difference_in_changes_between_members_as_percent_of_their_mean_size": 10.3}, "RPBE against rev-vdW-DF2": {"on_each_member's_sign": {"agree": 1, "disagree": 0, "too_close_to_tell": 1}, "on_each_pair's_order": {"agree": 1, "disagree": 0}, "mean_difference": -0.33, "mean_absolute_difference_as_percent_of_the_mean_size": 55.0, "mean_absolute_difference_in_changes_between_members_as_percent_of_their_mean_size": 43.6}}}]}